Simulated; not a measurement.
{"material": "amorphous Al₀.₅Ti₀.₅O₁.₀₇N₀.₄₆ on GaN", "family": "amorphous insulators on GaN and silicon carbide", "design": {"channel": "GaN", "host": "Ti", "guest": "Al", "share": 0.5, "nitrogen": 0.3}, "what": "one periodic stack of amorphous Al₀.₅Ti₀.₅O₁.₀₇N₀.₄₆ and GaN(0001), with two interfaces", "formula": "Al25Ga120Ti25H18N145O59", "method": "Quenched from the melt with the learned potential PET-MAD, and partly relaxed in r²SCAN with the channel's inner planes held. The barriers use this stack's line-up, HSE06 edges for the channel, and dielectric-dependent PBE0 edges for the vibrating glass. The channel is two mirrored halves, whose backs are capped with hydrogen and face each other across a gap.", "check_against_measurements": {"summary": "Barriers for holes were compared with 18 photoemission values from three groups, mostly of simple oxides on GaN. A change of insulator within one group's values was 0.63 eV off, against 1.03 eV for predicting no change, but among the metal oxides alone it was hardly better than predicting no change. Barriers for electrons failed the same check (1.6 eV off, no better than no change), and oxynitrides, the interface's own dipole and the other properties are unchecked.", "properties": {"barrier for holes": {"bar": "missed, with an error in a change of 0.63 eV, where 0.5 was allowed and predicting no change gives 1.03", "least_change_taken_as_resolved": "0.65 eV"}}, "failed": {"barrier for electrons": "an error in a change of 1.63 eV, against a bar of 0.50 and 1.60 for predicting no change"}}, "known_limit": "Against 12 measured cases on GaN and SiC, ten of this method's conduction edges were within about 0.8 eV, as often high as low. MgO's was about 3 eV too low, and that of an oxide of Al and Ti 1.5 eV too high. So a change in the barrier for electrons between insulators was no better than predicting none.", "caveats": ["By our own rule, a cell is partly crystallised if its cations' strongest Bragg peak is over half a perfect crystal's. Glassy ones have 0.15 to 0.4 of it, and some lie between.", "The hybrid's gaps of these glasses can miss those of real films by about 2 eV either way. Silica's is 9.9 eV against a measured 8.9 (Afanas'ev and Stesmans, 2000), and MgO's barriers on GaN are 2.3 eV for holes and 0.1 for electrons, against a measured 1.2 and 2.8 (Supardan and colleagues, 2019)."], "why_null": "On GaN, this method put the conduction edge about 3 eV too low for MgO, and 1.5 eV too high for an oxide of Al and Ti, so it gives no barrier for electrons for insulators like those.", "against_photoemission": "This very pair wasn't compared. In the check's Al₀.₆₄Ti₀.₃₆O₁.₆₈ on GaN, the insulator's conduction edge over the channel's valence edge is 1.55 eV above one group's measured value, and the barrier for holes is 0.66 eV above one group's measured value. Nitrogen moves the valence edge, and this design may miss by another amount.", "quench_ps": 13.8, "partly_crystallised": false, "strongest_bragg_peak_of_the_cations": 0.259, "barriers_ev": {"electrons": null, "holes": 0.255}, "r2scan_gap_at_one_k_point_ev": 1.636, "largest_force_left_ev_angstrom": 0.037, "structure_from_learned_potential": {"lattice_angstrom": [[9.567, 5.524, 0.0], [-9.567, 5.524, 0.0], [0.0, 0.0, 45.939]], "sites_fractional": [["Ga", 0.9955, 0.4966, 0.6139], ["Ga", 0.1659, 0.8385, 0.6113], ["Ga", 0.9949, 0.9969, 0.6082], ["Ga", 0.1565, 0.3237, 0.6107], ["Ga", 0.3321, 0.6636, 0.6133], ["Ga", 0.3349, 0.1665, 0.61], ["Ga", 0.4976, 0.4976, 0.6104], ["Ga", 0.6643, 0.8299, 0.6126], ["Ga", 0.493, 0.9937, 0.6098], ["Ga", 0.6617, 0.3303, 0.609], ["Ga", 0.829, 0.6601, 0.6085], ["Ga", 0.8231, 0.1603, 0.61], ["N", 0.1631, 0.6662, 0.5995], ["N", 0.3297, 0.9993, 0.5958], ["N", 0.1653, 0.1629, 0.5968], ["N", 0.3255, 0.4929, 0.5979], ["N", 0.496, 0.8279, 0.5967], ["N", 0.4968, 0.3329, 0.5957], ["N", 0.6641, 0.6636, 0.5964], ["N", 0.8289, 0.9978, 0.5964], ["N", 0.6587, 0.1621, 0.5963], ["N", 0.833, 0.4952, 0.5962], ["N", 0.9959, 0.83, 0.5962], ["N", 0.9928, 0.3304, 0.5974], ["Ga", 0.1664, 0.6664, 0.5557], ["Ga", 0.3328, 0.9998, 0.5538], ["Ga", 0.1672, 0.1667, 0.554], ["Ga", 0.3323, 0.4995, 0.5549], ["Ga", 0.4994, 0.8321, 0.5546], ["Ga", 0.4996, 0.3336, 0.5537], ["Ga", 0.6662, 0.6667, 0.5542], ["Ga", 0.8319, 0.9992, 0.5541], ["Ga", 0.6654, 0.1658, 0.5539], ["Ga", 0.8342, 0.4993, 0.554], ["Ga", 0.0, 0.8328, 0.5538], ["Ga", 0.999, 0.3335, 0.5547], ["N", 0.0, 0.5, 0.5403], ["N", 0.1667, 0.8333, 0.5403], ["N", 0.0, 0.0, 0.5403], ["N", 0.1667, 0.3333, 0.5403], ["N", 0.3333, 0.6667, 0.5403], ["N", 0.3333, 0.1667, 0.5403], ["N", 0.5, 0.5, 0.5403], ["N", 0.6667, 0.8333, 0.5403], ["N", 0.5, 0.0, 0.5403], ["N", 0.6667, 0.3333, 0.5403], ["N", 0.8333, 0.6667, 0.5403], ["N", 0.8333, 0.1667, 0.5403], ["Ga", 0.0, 0.5, 0.4977], ["Ga", 0.1667, 0.8333, 0.4977], ["Ga", 0.0, 0.0, 0.4977], ["Ga", 0.1667, 0.3333, 0.4977], ["Ga", 0.3333, 0.6667, 0.4977], ["Ga", 0.3333, 0.1667, 0.4977], ["Ga", 0.5, 0.5, 0.4977], ["Ga", 0.6667, 0.8333, 0.4977], ["Ga", 0.5, 0.0, 0.4977], ["Ga", 0.6667, 0.3333, 0.4977], ["Ga", 0.8333, 0.6667, 0.4977], ["Ga", 0.8333, 0.1667, 0.4977], ["N", 0.1667, 0.6667, 0.4837], ["N", 0.3333, 1.0, 0.4837], ["N", 0.1667, 0.1667, 0.4837], ["N", 0.3333, 0.5, 0.4837], ["N", 0.5, 0.8333, 0.4837], ["N", 0.5, 0.3333, 0.4837], ["N", 0.6667, 0.6667, 0.4837], ["N", 0.8333, 1.0, 0.4837], ["N", 0.6667, 0.1667, 0.4837], ["N", 0.8333, 0.5, 0.4837], ["N", 0.0, 0.8333, 0.4837], ["N", 1.0, 0.3333, 0.4837], ["Ga", 0.1667, 0.6667, 0.4411], ["Ga", 0.3333, 1.0, 0.4411], ["Ga", 0.1667, 0.1667, 0.4411], ["Ga", 0.3333, 0.5, 0.4411], ["Ga", 0.5, 0.8333, 0.4411], ["Ga", 0.5, 0.3333, 0.4411], ["Ga", 0.6667, 0.6667, 0.4411], ["Ga", 0.8333, 1.0, 0.4411], ["Ga", 0.6667, 0.1667, 0.4411], ["Ga", 0.8333, 0.5, 0.4411], ["Ga", 0.0, 0.8333, 0.4411], ["Ga", 1.0, 0.3333, 0.4411], ["N", 0.0, 0.5, 0.4272], ["N", 0.1667, 0.8333, 0.4272], ["N", 0.0, 0.0, 0.4272], ["N", 0.1667, 0.3333, 0.4272], ["N", 0.3333, 0.6667, 0.4272], ["N", 0.3333, 0.1667, 0.4272], ["N", 0.5, 0.5, 0.4272], ["N", 0.6667, 0.8333, 0.4272], ["N", 0.5, 0.0, 0.4272], ["N", 0.6667, 0.3333, 0.4272], ["N", 0.8333, 0.6667, 0.4272], ["N", 0.8333, 0.1667, 0.4272], ["Ga", 0.0, 0.5, 0.3846], ["Ga", 0.1667, 0.8333, 0.3846], ["Ga", 0.0, 0.0, 0.3846], ["Ga", 0.1667, 0.3333, 0.3846], ["Ga", 0.3333, 0.6667, 0.3846], ["Ga", 0.3333, 0.1667, 0.3846], ["Ga", 0.5, 0.5, 0.3846], ["Ga", 0.6667, 0.8333, 0.3846], ["Ga", 0.5, 0.0, 0.3846], ["Ga", 0.6667, 0.3333, 0.3846], ["Ga", 0.8333, 0.6667, 0.3846], ["Ga", 0.8333, 0.1667, 0.3846], ["N", 0.1667, 0.6667, 0.3707], ["N", 0.3333, 1.0, 0.3707], ["N", 0.1667, 0.1667, 0.3707], ["N", 0.3333, 0.5, 0.3707], ["N", 0.5, 0.8333, 0.3707], ["N", 0.5, 0.3333, 0.3707], ["N", 0.6667, 0.6667, 0.3707], ["N", 0.8333, 1.0, 0.3707], ["N", 0.6667, 0.1667, 0.3707], ["N", 0.8333, 0.5, 0.3707], ["N", 0.0, 0.8333, 0.3707], ["N", 1.0, 0.3333, 0.3707], ["H", 0.3333, 1.0, 0.3485], ["H", 0.1667, 0.1667, 0.3485], ["H", 0.3333, 0.5, 0.3485], ["H", 0.5, 0.8333, 0.3485], ["H", 0.6667, 0.6667, 0.3485], ["H", 0.6667, 0.1667, 0.3485], ["H", 0.8333, 0.5, 0.3485], ["H", 0.0, 0.8333, 0.3485], ["H", 1.0, 0.3333, 0.3485], ["Ga", 0.0046, 0.5131, 0.998], ["Ga", 0.1718, 0.8455, 0.997], ["Ga", 0.0071, 0.013, 0.0002], ["Ga", 0.1726, 0.3453, 0.998], ["Ga", 0.3406, 0.6805, 0.0032], ["Ga", 0.3422, 0.1745, 0.9971], ["Ga", 0.5035, 0.5079, 0.0071], ["Ga", 0.6657, 0.8447, 0.9992], ["Ga", 0.5059, 0.0085, 0.004], ["Ga", 0.6789, 0.3467, 0.0023], ["Ga", 0.8388, 0.6857, 0.9977], ["Ga", 0.8405, 0.1808, 0.9969], ["N", 0.1698, 0.678, 0.0138], ["N", 0.3362, 0.0075, 0.0142], ["N", 0.1772, 0.1795, 0.0127], ["N", 0.3369, 0.5082, 0.0147], ["N", 0.5051, 0.8425, 0.0166], ["N", 0.5066, 0.3416, 0.0138], ["N", 0.67, 0.6769, 0.0135], ["N", 0.8366, 0.0103, 0.0123], ["N", 0.6759, 0.1774, 0.0149], ["N", 0.8412, 0.5195, 0.0132], ["N", 0.0046, 0.8449, 0.0134], ["N", 0.0055, 0.3455, 0.0134], ["Ga", 0.1657, 0.6682, 0.0561], ["Ga", 0.3322, 0.9999, 0.0563], ["Ga", 0.1687, 0.1687, 0.0556], ["Ga", 0.3314, 0.4999, 0.0575], ["Ga", 0.501, 0.8342, 0.0579], ["Ga", 0.5, 0.3319, 0.0571], ["Ga", 0.6695, 0.6697, 0.0569], ["Ga", 0.8341, 0.0022, 0.0556], ["Ga", 0.6692, 0.1679, 0.057], ["Ga", 0.8358, 0.5037, 0.0561], ["Ga", 0.0013, 0.8348, 0.0558], ["Ga", 0.0002, 0.3347, 0.0556], ["N", 0.0, 0.5, 0.0705], ["N", 0.1667, 0.8333, 0.0705], ["N", 0.0, 0.0, 0.0705], ["N", 0.1667, 0.3333, 0.0705], ["N", 0.3333, 0.6667, 0.0705], ["N", 0.3333, 0.1667, 0.0705], ["N", 0.5, 0.5, 0.0705], ["N", 0.6667, 0.8333, 0.0705], ["N", 0.5, 0.0, 0.0705], ["N", 0.6667, 0.3333, 0.0705], ["N", 0.8333, 0.6667, 0.0705], ["N", 0.8333, 0.1667, 0.0705], ["Ga", 0.0, 0.5, 0.1131], ["Ga", 0.1667, 0.8333, 0.1131], ["Ga", 0.0, 0.0, 0.1131], ["Ga", 0.1667, 0.3333, 0.1131], ["Ga", 0.3333, 0.6667, 0.1131], ["Ga", 0.3333, 0.1667, 0.1131], ["Ga", 0.5, 0.5, 0.1131], ["Ga", 0.6667, 0.8333, 0.1131], ["Ga", 0.5, 0.0, 0.1131], ["Ga", 0.6667, 0.3333, 0.1131], ["Ga", 0.8333, 0.6667, 0.1131], ["Ga", 0.8333, 0.1667, 0.1131], ["N", 0.1667, 0.6667, 0.127], ["N", 0.3333, 1.0, 0.127], ["N", 0.1667, 0.1667, 0.127], ["N", 0.3333, 0.5, 0.127], ["N", 0.5, 0.8333, 0.127], ["N", 0.5, 0.3333, 0.127], ["N", 0.6667, 0.6667, 0.127], ["N", 0.8333, 1.0, 0.127], ["N", 0.6667, 0.1667, 0.127], ["N", 0.8333, 0.5, 0.127], ["N", 0.0, 0.8333, 0.127], ["N", 1.0, 0.3333, 0.127], ["Ga", 0.1667, 0.6667, 0.1696], ["Ga", 0.3333, 1.0, 0.1696], ["Ga", 0.1667, 0.1667, 0.1696], ["Ga", 0.3333, 0.5, 0.1696], ["Ga", 0.5, 0.8333, 0.1696], ["Ga", 0.5, 0.3333, 0.1696], ["Ga", 0.6667, 0.6667, 0.1696], ["Ga", 0.8333, 1.0, 0.1696], ["Ga", 0.6667, 0.1667, 0.1696], ["Ga", 0.8333, 0.5, 0.1696], ["Ga", 0.0, 0.8333, 0.1696], ["Ga", 1.0, 0.3333, 0.1696], ["N", 0.0, 0.5, 0.1835], ["N", 0.1667, 0.8333, 0.1835], ["N", 0.0, 0.0, 0.1835], ["N", 0.1667, 0.3333, 0.1835], ["N", 0.3333, 0.6667, 0.1835], ["N", 0.3333, 0.1667, 0.1835], ["N", 0.5, 0.5, 0.1835], ["N", 0.6667, 0.8333, 0.1835], ["N", 0.5, 0.0, 0.1835], ["N", 0.6667, 0.3333, 0.1835], ["N", 0.8333, 0.6667, 0.1835], ["N", 0.8333, 0.1667, 0.1835], ["Ga", 0.0, 0.5, 0.2261], ["Ga", 0.1667, 0.8333, 0.2261], ["Ga", 0.0, 0.0, 0.2261], ["Ga", 0.1667, 0.3333, 0.2261], ["Ga", 0.3333, 0.6667, 0.2261], ["Ga", 0.3333, 0.1667, 0.2261], ["Ga", 0.5, 0.5, 0.2261], ["Ga", 0.6667, 0.8333, 0.2261], ["Ga", 0.5, 0.0, 0.2261], ["Ga", 0.6667, 0.3333, 0.2261], ["Ga", 0.8333, 0.6667, 0.2261], ["Ga", 0.8333, 0.1667, 0.2261], ["N", 0.1667, 0.6667, 0.2401], ["N", 0.3333, 1.0, 0.2401], ["N", 0.1667, 0.1667, 0.2401], ["N", 0.3333, 0.5, 0.2401], ["N", 0.5, 0.8333, 0.2401], ["N", 0.5, 0.3333, 0.2401], ["N", 0.6667, 0.6667, 0.2401], ["N", 0.8333, 1.0, 0.2401], ["N", 0.6667, 0.1667, 0.2401], ["N", 0.8333, 0.5, 0.2401], ["N", 0.0, 0.8333, 0.2401], ["N", 1.0, 0.3333, 0.2401], ["H", 0.3333, 1.0, 0.2623], ["H", 0.1667, 0.1667, 0.2623], ["H", 0.3333, 0.5, 0.2623], ["H", 0.5, 0.8333, 0.2623], ["H", 0.6667, 0.6667, 0.2623], ["H", 0.6667, 0.1667, 0.2623], ["H", 0.8333, 0.5, 0.2623], ["H", 0.0, 0.8333, 0.2623], ["H", 1.0, 0.3333, 0.2623], ["O", 0.6359, 0.4128, 0.8172], ["Al", 0.5211, 0.9585, 0.8223], ["O", 0.5912, 0.9996, 0.8573], ["O", 0.1236, 0.5782, 0.8058], ["O", 0.9837, 0.9761, 0.6494], ["N", 0.1571, 0.8587, 0.9561], ["Ti", 0.4287, 0.6339, 0.794], ["Al", 0.1961, 0.5393, 0.9468], ["Ti", 0.336, 0.2395, 0.7322], ["N", 0.1795, 0.369, 0.9565], ["Al", 0.6773, 0.0322, 0.762], ["Al", 0.836, 0.1805, 0.8192], ["Ti", 0.2605, 0.0454, 0.7951], ["O", 0.8646, 0.6571, 0.6488], ["O", 0.9883, 0.7311, 0.909], ["Ti", 0.3908, 0.8409, 0.6768], ["Al", 0.6955, 0.7556, 0.9361], ["Ti", 0.7295, 0.9508, 0.883], ["O", 0.8528, 0.3351, 0.8347], ["Ti", 0.6706, 0.4754, 0.7763], ["Al", 0.8142, 0.4694, 0.8281], ["Al", 0.7133, 0.9771, 0.6743], ["Al", 0.9571, 0.9839, 0.8292], ["O", 0.7957, 0.2877, 0.7002], ["N", 0.3071, 0.0845, 0.7556], ["Ti", 0.5005, 0.3428, 0.6753], ["Al", 0.5147, 0.6627, 0.8899], ["O", 0.5038, 0.503, 0.651], ["N", 0.1422, 0.7104, 0.8592], ["O", 0.2848, 0.2565, 0.8609], ["O", 0.6502, 0.7542, 0.862], ["O", 0.8573, 0.1108, 0.7553], ["N", 0.2929, 0.9127, 0.7007], ["N", 0.0612, 0.2005, 0.8993], ["Ti", 0.6813, 0.6413, 0.8379], ["O", 0.3614, 0.1815, 0.6503], ["O", 0.7086, 0.3384, 0.963], ["Al", 0.586, 0.5321, 0.722], ["O", 0.4059, 0.3915, 0.7016], ["Ti", 0.8575, 0.3551, 0.9361], ["O", 0.5763, 0.6063, 0.9181], ["O", 0.0915, 0.2638, 0.6493], ["O", 0.3398, 0.5669, 0.8773], ["O", 0.5923, 0.1035, 0.7419], ["Al", 0.0351, 0.6264, 0.778], ["Al", 0.1677, 0.5392, 0.6755], ["O", 0.1611, 0.0202, 0.9103], ["Ti", 0.9749, 0.8861, 0.9319], ["Al", 0.1144, 0.4192, 0.8143], ["O", 0.1875, 0.1092, 0.696], ["Ti", 0.7463, 0.7905, 0.7745], ["O", 0.5394, 0.6531, 0.7069], ["Al", 0.5126, 0.6565, 0.6677], ["O", 0.3671, 0.9725, 0.8177], ["O", 0.7195, 0.3675, 0.757], ["Ti", 0.1799, 0.4739, 0.7345], ["O", 0.6253, 0.8262, 0.9605], ["O", 0.1676, 0.2651, 0.7461], ["O", 0.4501, 0.9721, 0.6488], ["O", 0.8167, 0.8264, 0.8143], ["N", 0.8367, 0.6218, 0.8514], ["Ti", 0.0028, 0.7574, 0.8686], ["Ti", 0.0361, 0.204, 0.9406], ["O", 0.522, 0.2133, 0.8624], ["O", 0.5012, 0.4847, 0.8509], ["O", 0.6739, 0.0693, 0.8004], ["N", 0.6104, 0.8366, 0.7616], ["N", 0.3345, 0.6499, 0.6549], ["Al", 0.4669, 0.3067, 0.8405], ["O", 0.0524, 0.9526, 0.8572], ["N", 0.9793, 0.4742, 0.6572], ["O", 0.5944, 0.6208, 0.7985], ["Al", 0.1503, 0.1149, 0.8805], ["Ti", 0.4737, 0.7631, 0.7307], ["O", 0.5381, 0.0104, 0.9643], ["Ti", 0.549, 0.1709, 0.9454], ["O", 0.9984, 0.2575, 0.7977], ["Al", 0.4106, 0.0217, 0.7324], ["O", 0.0927, 0.3767, 0.6972], ["Al", 0.9237, 0.7765, 0.7355], ["N", 0.4624, 0.1929, 0.7061], ["Al", 0.9813, 0.8222, 0.6638], ["Al", 0.3096, 0.4273, 0.8527], ["O", 0.7827, 0.1388, 0.6502], ["Al", 0.2854, 0.0374, 0.6758], ["Ti", 0.9581, 0.2466, 0.8761], ["O", 0.6631, 0.3594, 0.6483], ["O", 0.3516, 0.581, 0.7565], ["Ti", 0.0186, 0.1316, 0.7674], ["N", 0.8841, 0.0856, 0.8469], ["O", 0.3619, 0.8472, 0.749], ["O", 0.8676, 0.5552, 0.7934], ["O", 0.3681, 0.2108, 0.8099], ["N", 0.5519, 0.8982, 0.6997], ["N", 0.3902, 0.1701, 0.9578], ["N", 0.0164, 0.5278, 0.9561], ["Al", 0.0899, 0.6975, 0.9353], ["O", 0.0828, 0.0614, 0.8001], ["O", 0.3446, 0.6853, 0.9633], ["Ti", 0.458, 0.8514, 0.936], ["O", 0.987, 0.4193, 0.8995], ["O", 0.8318, 0.7438, 0.9585], ["O", 0.4998, 0.3992, 0.7515], ["O", 0.9246, 0.9154, 0.7567], ["N", 0.8396, 0.8954, 0.9106], ["O", 0.0455, 0.7195, 0.7439], ["Ti", 0.9156, 0.2857, 0.6757], ["Ti", 0.0538, 0.1244, 0.6757], ["N", 0.7406, 0.6452, 0.75], ["N", 0.4374, 0.0166, 0.9153], ["Ti", 0.6546, 0.2887, 0.7214], ["O", 0.119, 0.3948, 0.8529], ["O", 0.888, 0.0879, 0.6917], ["N", 0.8783, 0.2197, 0.955], ["N", 0.6798, 0.459, 0.6987], ["O", 0.7773, 0.1306, 0.8945], ["N", 0.6561, 0.8204, 0.6527], ["N", 0.558, 0.8396, 0.9058], ["O", 0.0617, 0.4971, 0.7547], ["O", 0.6763, 0.2692, 0.9129], ["O", 0.2971, 0.4663, 0.8137], ["Ti", 0.2377, 0.7683, 0.8217], ["Al", 0.2806, 0.0145, 0.9346], ["O", 0.1315, 0.8069, 0.7968], ["Ti", 0.1632, 0.5734, 0.8824], ["N", 0.2486, 0.6425, 0.7094], ["Ti", 0.5775, 0.1226, 0.8853], ["Al", 0.8077, 0.4927, 0.6675], ["O", 0.9463, 0.8118, 0.6995], ["O", 0.1567, 0.8829, 0.651], ["Al", 0.2066, 0.7677, 0.7267], ["N", 0.2274, 0.6697, 0.9163], ["N", 0.4163, 0.7665, 0.8152], ["O", 0.0216, 0.0426, 0.9594]]}, "structure_after_r2scan": {"lattice_angstrom": [[9.567, 5.524, 0.0], [-9.567, 5.524, 0.0], [0.0, 0.0, 45.939]], "sites_fractional": [["Ga", 0.9947, 0.4927, 0.6142], ["Ga", 0.1654, 0.835, 0.6114], ["Ga", 0.9947, 0.9934, 0.6087], ["Ga", 0.1562, 0.3202, 0.6107], ["Ga", 0.3318, 0.66, 0.6136], ["Ga", 0.3341, 0.1628, 0.61], ["Ga", 0.4968, 0.4936, 0.6107], ["Ga", 0.6641, 0.8259, 0.6128], ["Ga", 0.4925, 0.9911, 0.6102], ["Ga", 0.6613, 0.3275, 0.6088], ["Ga", 0.8289, 0.6572, 0.6088], ["Ga", 0.8226, 0.1565, 0.6102], ["N", 0.1628, 0.6628, 0.5997], ["N", 0.3295, 0.996, 0.5959], ["N", 0.1645, 0.1593, 0.5968], ["N", 0.3255, 0.49, 0.5979], ["N", 0.4959, 0.8258, 0.597], ["N", 0.4962, 0.3296, 0.5957], ["N", 0.6636, 0.6597, 0.5965], ["N", 0.8291, 0.9945, 0.5966], ["N", 0.6585, 0.1591, 0.5965], ["N", 0.8329, 0.4926, 0.5963], ["N", 0.9956, 0.8271, 0.5963], ["N", 0.9923, 0.3269, 0.5976], ["Ga", 0.1663, 0.6659, 0.5558], ["Ga", 0.3329, 0.9994, 0.554], ["Ga", 0.167, 0.1662, 0.5541], ["Ga", 0.3324, 0.4992, 0.555], ["Ga", 0.4994, 0.832, 0.5549], ["Ga", 0.4995, 0.3335, 0.5538], ["Ga", 0.6662, 0.6663, 0.5544], ["Ga", 0.832, 0.9989, 0.5542], ["Ga", 0.6653, 0.1654, 0.5541], ["Ga", 0.8343, 0.4992, 0.5541], ["Ga", 0.9999, 0.8325, 0.554], ["Ga", 0.9989, 0.3332, 0.5548], ["N", 0.0, 0.5, 0.5403], ["N", 0.1667, 0.8333, 0.5403], ["N", 0.0, 0.0, 0.5403], ["N", 0.1667, 0.3333, 0.5403], ["N", 0.3333, 0.6667, 0.5403], ["N", 0.3333, 0.1667, 0.5403], ["N", 0.5, 0.5, 0.5403], ["N", 0.6667, 0.8333, 0.5403], ["N", 0.5, 0.0, 0.5403], ["N", 0.6667, 0.3333, 0.5403], ["N", 0.8333, 0.6667, 0.5403], ["N", 0.8333, 0.1667, 0.5403], ["Ga", 0.0, 0.5, 0.4977], ["Ga", 0.1667, 0.8333, 0.4977], ["Ga", 0.0, 0.0, 0.4977], ["Ga", 0.1667, 0.3333, 0.4977], ["Ga", 0.3333, 0.6667, 0.4977], ["Ga", 0.3333, 0.1667, 0.4977], ["Ga", 0.5, 0.5, 0.4977], ["Ga", 0.6667, 0.8333, 0.4977], ["Ga", 0.5, 0.0, 0.4977], ["Ga", 0.6667, 0.3333, 0.4977], ["Ga", 0.8333, 0.6667, 0.4977], ["Ga", 0.8333, 0.1667, 0.4977], ["N", 0.1667, 0.6667, 0.4837], ["N", 0.3333, 1.0, 0.4837], ["N", 0.1667, 0.1667, 0.4837], ["N", 0.3333, 0.5, 0.4837], ["N", 0.5, 0.8333, 0.4837], ["N", 0.5, 0.3333, 0.4837], ["N", 0.6667, 0.6667, 0.4837], ["N", 0.8333, 1.0, 0.4837], ["N", 0.6667, 0.1667, 0.4837], ["N", 0.8333, 0.5, 0.4837], ["N", 0.0, 0.8333, 0.4837], ["N", 1.0, 0.3333, 0.4837], ["Ga", 0.1667, 0.6667, 0.4411], ["Ga", 0.3333, 1.0, 0.4411], ["Ga", 0.1667, 0.1667, 0.4411], ["Ga", 0.3333, 0.5, 0.4411], ["Ga", 0.5, 0.8333, 0.4411], ["Ga", 0.5, 0.3333, 0.4411], ["Ga", 0.6667, 0.6667, 0.4411], ["Ga", 0.8333, 1.0, 0.4411], ["Ga", 0.6667, 0.1667, 0.4411], ["Ga", 0.8333, 0.5, 0.4411], ["Ga", 0.0, 0.8333, 0.4411], ["Ga", 1.0, 0.3333, 0.4411], ["N", 0.0, 0.5, 0.4272], ["N", 0.1667, 0.8333, 0.4272], ["N", 0.0, 0.0, 0.4272], ["N", 0.1667, 0.3333, 0.4272], ["N", 0.3333, 0.6667, 0.4272], ["N", 0.3333, 0.1667, 0.4272], ["N", 0.5, 0.5, 0.4272], ["N", 0.6667, 0.8333, 0.4272], ["N", 0.5, 0.0, 0.4272], ["N", 0.6667, 0.3333, 0.4272], ["N", 0.8333, 0.6667, 0.4272], ["N", 0.8333, 0.1667, 0.4272], ["Ga", 0.0, 0.5, 0.3846], ["Ga", 0.1667, 0.8333, 0.3846], ["Ga", 0.0, 0.0, 0.3846], ["Ga", 0.1667, 0.3333, 0.3846], ["Ga", 0.3333, 0.6667, 0.3846], ["Ga", 0.3333, 0.1667, 0.3846], ["Ga", 0.5, 0.5, 0.3846], ["Ga", 0.6667, 0.8333, 0.3846], ["Ga", 0.5, 0.0, 0.3846], ["Ga", 0.6667, 0.3333, 0.3846], ["Ga", 0.8333, 0.6667, 0.3846], ["Ga", 0.8333, 0.1667, 0.3846], ["N", 0.1667, 0.6667, 0.3707], ["N", 0.3333, 1.0, 0.3707], ["N", 0.1667, 0.1667, 0.3707], ["N", 0.3333, 0.5, 0.3707], ["N", 0.5, 0.8333, 0.3707], ["N", 0.5, 0.3333, 0.3707], ["N", 0.6667, 0.6667, 0.3707], ["N", 0.8333, 1.0, 0.3707], ["N", 0.6667, 0.1667, 0.3707], ["N", 0.8333, 0.5, 0.3707], ["N", 0.0, 0.8333, 0.3707], ["N", 1.0, 0.3333, 0.3707], ["H", 0.3333, 1.0, 0.3485], ["H", 0.1667, 0.1667, 0.3485], ["H", 0.3333, 0.5, 0.3485], ["H", 0.5, 0.8333, 0.3485], ["H", 0.6667, 0.6667, 0.3485], ["H", 0.6667, 0.1667, 0.3485], ["H", 0.8333, 0.5, 0.3485], ["H", 0.0, 0.8333, 0.3485], ["H", 1.0, 0.3333, 0.3485], ["Ga", 0.0046, 0.5078, 0.998], ["Ga", 0.1714, 0.8397, 0.997], ["Ga", 0.0069, 0.008, 0.0001], ["Ga", 0.1717, 0.3397, 0.9982], ["Ga", 0.3398, 0.676, 0.0031], ["Ga", 0.3421, 0.1689, 0.9967], ["Ga", 0.503, 0.5044, 0.0067], ["Ga", 0.6657, 0.8403, 0.9992], ["Ga", 0.5062, 0.0048, 0.0038], ["Ga", 0.6784, 0.3424, 0.0017], ["Ga", 0.8386, 0.681, 0.998], ["Ga", 0.8405, 0.1764, 0.997], ["N", 0.1695, 0.6732, 0.0139], ["N", 0.3364, 0.0029, 0.0142], ["N", 0.177, 0.1746, 0.0127], ["N", 0.3364, 0.5043, 0.0146], ["N", 0.5048, 0.8384, 0.0163], ["N", 0.5063, 0.3381, 0.0134], ["N", 0.67, 0.6734, 0.0136], ["N", 0.8366, 0.0063, 0.0123], ["N", 0.6759, 0.1741, 0.0149], ["N", 0.8406, 0.5147, 0.013], ["N", 0.0048, 0.8409, 0.0134], ["N", 0.005, 0.3408, 0.0136], ["Ga", 0.1657, 0.6677, 0.056], ["Ga", 0.3322, 0.9995, 0.0562], ["Ga", 0.1686, 0.1681, 0.0555], ["Ga", 0.3314, 0.4996, 0.0574], ["Ga", 0.5008, 0.8339, 0.0577], ["Ga", 0.5, 0.3314, 0.0568], ["Ga", 0.6693, 0.6694, 0.0568], ["Ga", 0.834, 0.0019, 0.0555], ["Ga", 0.6692, 0.1675, 0.0568], ["Ga", 0.8357, 0.5031, 0.0559], ["Ga", 0.0013, 0.8345, 0.0558], ["Ga", 0.0001, 0.3342, 0.0556], ["N", 0.0, 0.5, 0.0705], ["N", 0.1667, 0.8333, 0.0705], ["N", 0.0, 0.0, 0.0705], ["N", 0.1667, 0.3333, 0.0705], ["N", 0.3333, 0.6667, 0.0705], ["N", 0.3333, 0.1667, 0.0705], ["N", 0.5, 0.5, 0.0705], ["N", 0.6667, 0.8333, 0.0705], ["N", 0.5, 0.0, 0.0705], ["N", 0.6667, 0.3333, 0.0705], ["N", 0.8333, 0.6667, 0.0705], ["N", 0.8333, 0.1667, 0.0705], ["Ga", 0.0, 0.5, 0.1131], ["Ga", 0.1667, 0.8333, 0.1131], ["Ga", 0.0, 0.0, 0.1131], ["Ga", 0.1667, 0.3333, 0.1131], ["Ga", 0.3333, 0.6667, 0.1131], ["Ga", 0.3333, 0.1667, 0.1131], ["Ga", 0.5, 0.5, 0.1131], ["Ga", 0.6667, 0.8333, 0.1131], ["Ga", 0.5, 0.0, 0.1131], ["Ga", 0.6667, 0.3333, 0.1131], ["Ga", 0.8333, 0.6667, 0.1131], ["Ga", 0.8333, 0.1667, 0.1131], ["N", 0.1667, 0.6667, 0.127], ["N", 0.3333, 1.0, 0.127], ["N", 0.1667, 0.1667, 0.127], ["N", 0.3333, 0.5, 0.127], ["N", 0.5, 0.8333, 0.127], ["N", 0.5, 0.3333, 0.127], ["N", 0.6667, 0.6667, 0.127], ["N", 0.8333, 1.0, 0.127], ["N", 0.6667, 0.1667, 0.127], ["N", 0.8333, 0.5, 0.127], ["N", 0.0, 0.8333, 0.127], ["N", 1.0, 0.3333, 0.127], ["Ga", 0.1667, 0.6667, 0.1696], ["Ga", 0.3333, 1.0, 0.1696], ["Ga", 0.1667, 0.1667, 0.1696], ["Ga", 0.3333, 0.5, 0.1696], ["Ga", 0.5, 0.8333, 0.1696], ["Ga", 0.5, 0.3333, 0.1696], ["Ga", 0.6667, 0.6667, 0.1696], ["Ga", 0.8333, 1.0, 0.1696], ["Ga", 0.6667, 0.1667, 0.1696], ["Ga", 0.8333, 0.5, 0.1696], ["Ga", 0.0, 0.8333, 0.1696], ["Ga", 1.0, 0.3333, 0.1696], ["N", 0.0, 0.5, 0.1835], ["N", 0.1667, 0.8333, 0.1835], ["N", 0.0, 0.0, 0.1835], ["N", 0.1667, 0.3333, 0.1835], ["N", 0.3333, 0.6667, 0.1835], ["N", 0.3333, 0.1667, 0.1835], ["N", 0.5, 0.5, 0.1835], ["N", 0.6667, 0.8333, 0.1835], ["N", 0.5, 0.0, 0.1835], ["N", 0.6667, 0.3333, 0.1835], ["N", 0.8333, 0.6667, 0.1835], ["N", 0.8333, 0.1667, 0.1835], ["Ga", 0.0, 0.5, 0.2261], ["Ga", 0.1667, 0.8333, 0.2261], ["Ga", 0.0, 0.0, 0.2261], ["Ga", 0.1667, 0.3333, 0.2261], ["Ga", 0.3333, 0.6667, 0.2261], ["Ga", 0.3333, 0.1667, 0.2261], ["Ga", 0.5, 0.5, 0.2261], ["Ga", 0.6667, 0.8333, 0.2261], ["Ga", 0.5, 0.0, 0.2261], ["Ga", 0.6667, 0.3333, 0.2261], ["Ga", 0.8333, 0.6667, 0.2261], ["Ga", 0.8333, 0.1667, 0.2261], ["N", 0.1667, 0.6667, 0.2401], ["N", 0.3333, 1.0, 0.2401], ["N", 0.1667, 0.1667, 0.2401], ["N", 0.3333, 0.5, 0.2401], ["N", 0.5, 0.8333, 0.2401], ["N", 0.5, 0.3333, 0.2401], ["N", 0.6667, 0.6667, 0.2401], ["N", 0.8333, 1.0, 0.2401], ["N", 0.6667, 0.1667, 0.2401], ["N", 0.8333, 0.5, 0.2401], ["N", 0.0, 0.8333, 0.2401], ["N", 1.0, 0.3333, 0.2401], ["H", 0.3333, 1.0, 0.2623], ["H", 0.1667, 0.1667, 0.2623], ["H", 0.3333, 0.5, 0.2623], ["H", 0.5, 0.8333, 0.2623], ["H", 0.6667, 0.6667, 0.2623], ["H", 0.6667, 0.1667, 0.2623], ["H", 0.8333, 0.5, 0.2623], ["H", 0.0, 0.8333, 0.2623], ["H", 1.0, 0.3333, 0.2623], ["O", 0.6322, 0.3954, 0.8175], ["Al", 0.5177, 0.9397, 0.8223], ["O", 0.5868, 0.9791, 0.8575], ["O", 0.12, 0.5587, 0.8063], ["O", 0.986, 0.97, 0.6499], ["N", 0.1581, 0.8458, 0.9562], ["Ti", 0.4223, 0.6117, 0.7944], ["Al", 0.1952, 0.5278, 0.9468], ["Ti", 0.3303, 0.2238, 0.7318], ["N", 0.1788, 0.3584, 0.9567], ["Al", 0.677, 0.0194, 0.7621], ["Al", 0.8326, 0.1623, 0.8194], ["Ti", 0.2587, 0.0278, 0.795], ["O", 0.8646, 0.6513, 0.649], ["O", 0.9854, 0.7171, 0.9092], ["Ti", 0.3915, 0.834, 0.6765], ["Al", 0.6934, 0.7412, 0.9365], ["Ti", 0.7232, 0.9319, 0.8823], ["O", 0.8462, 0.3146, 0.8352], ["Ti", 0.6679, 0.457, 0.7763], ["Al", 0.8095, 0.4499, 0.8282], ["Al", 0.7132, 0.9671, 0.6745], ["Al", 0.9542, 0.9636, 0.8292], ["O", 0.7909, 0.2737, 0.7004], ["N", 0.3076, 0.0709, 0.7554], ["Ti", 0.5019, 0.3326, 0.6751], ["Al", 0.5104, 0.6422, 0.8905], ["O", 0.5019, 0.4947, 0.6513], ["N", 0.1366, 0.6899, 0.8595], ["O", 0.2807, 0.2361, 0.8609], ["O", 0.6453, 0.733, 0.8627], ["O", 0.8562, 0.095, 0.7553], ["N", 0.2904, 0.8982, 0.7008], ["N", 0.0595, 0.1829, 0.8994], ["Ti", 0.6772, 0.6222, 0.8379], ["O", 0.3599, 0.1746, 0.6501], ["O", 0.7076, 0.3284, 0.9626], ["Al", 0.5819, 0.5175, 0.7222], ["O", 0.4056, 0.3778, 0.7022], ["Ti", 0.8578, 0.3436, 0.936], ["O", 0.5729, 0.5901, 0.9193], ["O", 0.0924, 0.2569, 0.6491], ["O", 0.3356, 0.5462, 0.8777], ["O", 0.5895, 0.0891, 0.7423], ["Al", 0.0314, 0.607, 0.7782], ["Al", 0.1656, 0.5274, 0.6756], ["O", 0.1596, 0.0049, 0.9106], ["Ti", 0.9722, 0.8732, 0.9315], ["Al", 0.1109, 0.3995, 0.8146], ["O", 0.1887, 0.0995, 0.6962], ["Ti", 0.7421, 0.7726, 0.7747], ["O", 0.536, 0.6395, 0.7071], ["Al", 0.5123, 0.6484, 0.668], ["O", 0.3639, 0.9531, 0.8177], ["O", 0.7194, 0.3515, 0.7571], ["Ti", 0.178, 0.4605, 0.7345], ["O", 0.6245, 0.816, 0.9604], ["O", 0.1654, 0.2458, 0.746], ["O", 0.4495, 0.9695, 0.6495], ["O", 0.813, 0.807, 0.8147], ["N", 0.8308, 0.6015, 0.8519], ["Ti", 0.9985, 0.738, 0.8686], ["Ti", 0.0363, 0.1931, 0.9406], ["O", 0.5187, 0.1952, 0.8626], ["O", 0.4959, 0.4648, 0.851], ["O", 0.6709, 0.051, 0.8007], ["N", 0.6113, 0.8236, 0.7612], ["N", 0.3337, 0.6423, 0.6553], ["Al", 0.4637, 0.2886, 0.8406], ["O", 0.0483, 0.9326, 0.8576], ["N", 0.9778, 0.4658, 0.6578], ["O", 0.5896, 0.6032, 0.7983], ["Al", 0.1463, 0.0951, 0.8804], ["Ti", 0.4733, 0.751, 0.7312], ["O", 0.544, 0.0056, 0.9644], ["Ti", 0.5501, 0.1619, 0.945], ["O", 0.9948, 0.2379, 0.7984], ["Al", 0.4094, 0.0059, 0.7325], ["O", 0.0899, 0.3621, 0.6971], ["Al", 0.9206, 0.7586, 0.7358], ["N", 0.4605, 0.1766, 0.7046], ["Al", 0.9841, 0.8157, 0.6644], ["Al", 0.3048, 0.4066, 0.8531], ["O", 0.7812, 0.1298, 0.6504], ["Al", 0.2928, 0.0312, 0.676], ["Ti", 0.9535, 0.2254, 0.8765], ["O", 0.6637, 0.3533, 0.6482], ["O", 0.3503, 0.5658, 0.7564], ["Ti", 0.0162, 0.1129, 0.7676], ["N", 0.8806, 0.0658, 0.8473], ["O", 0.3593, 0.8307, 0.7489], ["O", 0.8639, 0.5366, 0.7938], ["O", 0.3656, 0.1919, 0.81], ["N", 0.5495, 0.8856, 0.6997], ["N", 0.3899, 0.1575, 0.9578], ["N", 0.0159, 0.5163, 0.9562], ["Al", 0.0887, 0.6848, 0.935], ["O", 0.0795, 0.0424, 0.8003], ["O", 0.3432, 0.6762, 0.9632], ["Ti", 0.4652, 0.8415, 0.9367], ["O", 0.9824, 0.3973, 0.9004], ["O", 0.8306, 0.733, 0.9587], ["O", 0.4984, 0.3805, 0.7513], ["O", 0.9203, 0.8965, 0.7571], ["N", 0.8364, 0.8787, 0.9107], ["O", 0.0429, 0.7021, 0.7445], ["Ti", 0.9129, 0.2753, 0.676], ["Ti", 0.057, 0.1196, 0.6759], ["N", 0.7369, 0.628, 0.7501], ["N", 0.438, 0.0026, 0.9154], ["Ti", 0.65, 0.2752, 0.7215], ["O", 0.1143, 0.3741, 0.8532], ["O", 0.8885, 0.0787, 0.6915], ["N", 0.8776, 0.2081, 0.9551], ["N", 0.6784, 0.4475, 0.6988], ["O", 0.7739, 0.1082, 0.895], ["N", 0.656, 0.8116, 0.6528], ["N", 0.553, 0.8207, 0.9058], ["O", 0.0586, 0.4783, 0.7554], ["O", 0.678, 0.2545, 0.9124], ["O", 0.2923, 0.4451, 0.8141], ["Ti", 0.2332, 0.7493, 0.8216], ["Al", 0.2811, 0.0005, 0.9346], ["O", 0.128, 0.7879, 0.7969], ["Ti", 0.1593, 0.5534, 0.8823], ["N", 0.242, 0.625, 0.7099], ["Ti", 0.5759, 0.1057, 0.8853], ["Al", 0.8076, 0.4863, 0.6676], ["O", 0.9483, 0.7982, 0.7001], ["O", 0.158, 0.8757, 0.6512], ["Al", 0.2033, 0.7524, 0.7266], ["N", 0.2203, 0.65, 0.9158], ["N", 0.4123, 0.7473, 0.8152], ["O", 0.0209, 0.0335, 0.9594]]}, "definitions": "The barrier for holes is the channel's valence edge less the insulator's, and that for electrons is the insulator's conduction edge less the channel's. By our own rule, the glass's valence edge passes over one filled level for every 20 anions, which in oxides usually puts it 0.2 to 0.7 eV under the highest, and with nitrogen can put it further. Its conduction edge passes over up to as many empty levels that are spread over fewer than ten atoms.", "run_times": ["r²SCAN and HSE06 on the channel's crystal (4 atoms): 11 s on 16 vCPUs (Intel Xeon).", "melt, quench and vibrations of the glass with PET-MAD, 6 runs (116 atoms): 3,328 to 3,561 s each on 4 vCPUs (AMD EPYC).", "r²SCAN relaxation of the glass in the DFT code, 6 runs (116 atoms): 139 to 421 s each on 16 vCPUs (AMD EPYC, Intel Xeon).", "levels of the glass in the DFT code, once with HSE06 and twice with dielectric-dependent PBE0, 6 runs (116 atoms): 267 to 682 s each on 16 vCPUs (AMD EPYC, Intel Xeon).", "melt and quench of the insulator on the channel with PET-MAD, 10 runs (302 atoms): 737 to 1,775 s each on 16 vCPUs (AMD EPYC, Intel Xeon).", "r²SCAN relaxation of the stack in the DFT code, 10 runs (392 atoms): 481 to 1,069 s each on 16 vCPUs (Intel Xeon)."]}